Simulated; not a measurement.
{"formula": "ScCoIn", "space_group": "Cmcm", "property": "orbital make-up of the electronic states", "method": {"name": "r²SCAN, with Löwdin's projections of the states", "program": "our DFT code", "known_error": "In our tests on 61 crystals, our DFT code and VASP agreed within 0.05 eV on a centre and 1 point on a share nine times in ten, but another choice of orbitals often changes a share by 10 to 60% of itself, and typically moves a centre by 0.1 eV, or by 0.3 for an early metal's d and 0.7 for a metal's p."}, "notes": ["Our DFT code projects the states on free atoms' orbitals, made orthogonal by Löwdin's method, and our own script averages over energy, so counts and shares are approximate.", "A shell's centre is the mean energy of the middle 80% of its filled states, over all its element's atoms, and its marks are the means around their 10% and 90% points. Its count includes its share of the bonds, so a formally empty shell has one too.", "Energies are from the Fermi level, and states are counted down to −12 eV, or −17 for Sc 3d, In 5s and In 5p. A shell may have gaps between its marks, so its centre is a mean and needn't be a level. Weight in a distant band can pull a mark far out, and the centre too.", "Densities of states are of both spins, and are converged to about 5%, except beside narrow peaks and in dips. Those at the Fermi level are averaged over about 0.1 eV, so beside a steep edge they take in its tail.", "The rest of the states lies in shells that aren't named, such as most elements' outer s, or in no orbital, as between the atoms. Most metals' empty p shells aren't projected on, so their neighbours' counts and shares take in part of that weight.", "The d shell of Sc is wide enough to take in part of the neighbours' states, so its weight in the filled states and at the Fermi level can be too high.", "These states are calculated without spin–orbit coupling, which would split In 5p.", "The remaining notes are on the crystal's structure and ground state.", "r²SCAN puts the magnetic metals Cr, Fe and Co too low in energy beside many of their compounds, so one that has been made can seem unstable, most of all where that element is among its competing phases.", "r²SCAN can give a metal moments that are too large, or that the real one lacks, and can choose the wrong order."], "values": {"filled_shells": {"Sc 3d": {"electrons_per_atom": 1.9, "centre_eV": -1.71, "lower_mark_eV": -4.7, "upper_mark_eV": -0.4}, "Co 3d": {"electrons_per_atom": 7.8, "centre_eV": -2.0, "lower_mark_eV": -3.4, "upper_mark_eV": -0.9}, "In 5s": {"electrons_per_atom": 1.2, "centre_eV": -6.17, "lower_mark_eV": -8.0, "upper_mark_eV": -2.4}, "In 5p": {"electrons_per_atom": 2.6, "centre_eV": -2.7, "lower_mark_eV": -5.7, "upper_mark_eV": -0.7}}, "states_at_the_fermi_level_per_eV_per_atom": 0.33, "mean_states_per_eV_per_atom_in_ranges_from_the_fermi_level": {"−1.5 to 0 eV": 1.05, "−0.3 to 0 eV": 0.43, "0 to 0.3 eV": 0.31, "0 to 1.5 eV": 0.5}, "shares_at_the_fermi_level_percent": {"Sc 3d": 41, "Co 3d": 25, "In 5p": 23, "In 5s": 1, "the rest": 9}, "states_at_the_fermi_level_per_eV_per_atom_of_its_element": {"Sc 3d": 0.41, "Co 3d": 0.25, "In 5s": 0.014, "In 5p": 0.23}}, "structure": {"cell": {"a": 4.412, "b": 10.916, "c": 4.471}, "sites": [["Sc", "4c", 0, 0.1119, 0.25], ["Co", "4c", 0, 0.7582, 0.25], ["In", "4c", 0, 0.3946, 0.25]], "relaxed_in": "r²SCAN", "starting_structure": "a calculated one from the Alexandria database"}, "ground_state": {"method": "r²SCAN", "program": "our DFT code", "energy_above_hull_meV_per_atom": 35, "magnetic_order": "ferromagnetic"}, "notes_on_the_results": {"notes": ["Within 1.5 eV of the Fermi level the density of states, per eV and atom and averaged over about 0.1 eV, is highest (2.21) at −1.10 eV. It stays above half of that from −1.58 to −0.88 eV, which reaches beyond those 1.5 eV. Within 1.5 eV of the Fermi level it is lowest (0.31) at +0.15 eV."]}, "run_times": {"this_property": ["Our DFT code, r²SCAN single point with density of states (6 atoms, 648 k-points, 3,840-point k-mesh for the density of states, spin-polarised): 54 s on 16 vCPUs (Intel Xeon)."]}}